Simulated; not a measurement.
{"formula": "SrO2", "space_group": "Pnma", "property": "Raman spectrum", "method": {"name": "harmonic modes at Γ, from force constants, Born charges and Raman tensors by perturbation theory in r²SCAN, with Placzek's formula for a powder's areas at 532 nm and 300 K, off resonance", "program": "The DFT code, with our own scripts for the modes, their symmetries and their areas", "known_error": "In our tests on 40 insulators, half of 110 measured Raman lines were met within 1.4%, and nine in ten within 7%; the line of largest area was the one that is measured strongest in 8 of 10 crystals (whose spectra we took from memory), and no efficiency was set against a measured one."}, "notes": ["Strongest means of largest area. Widths aren't calculated, and a narrow line may stand taller.", "Only a few kinds of bond are examined in naming a mode's motion, so it may also stretch others.", "Wavevectors q are in the reciprocal axes of the conventional cell.", "The remaining notes are on the crystal's structure and ground state.", "The crystal's structure is within 0.1 Å of space group Immm.", "The gap in r²SCAN is typically 20 to 30% too narrow, by our tests."], "caution": "Some of these results are doubtful; see the notes after them.", "values": {"lines_allowed_by_symmetry": 18, "strongest_line_cm-1": 883, "strongest_line_percent_of_area": 55, "strongest_line_efficiency_1e-9_per_cm_per_sr": 130, "total_efficiency_1e-9_per_cm_per_sr": 240, "lines": [{"frequency_cm-1": 24, "symmetry": "Ag", "area_percent_of_strongest": null, "kinetic_energy_and_motion": "Sr 56%, O 44%"}, {"frequency_cm-1": 119, "symmetry": "B3g", "area_percent_of_strongest": "<1", "kinetic_energy_and_motion": "Sr 85%"}, {"frequency_cm-1": 130, "symmetry": "Ag", "area_percent_of_strongest": "<1", "kinetic_energy_and_motion": "Sr 91%"}, {"frequency_cm-1": 132, "symmetry": "B2g", "area_percent_of_strongest": "<1", "kinetic_energy_and_motion": "O 63%, Sr 37%; shifts O₂ groups"}, {"frequency_cm-1": 146, "symmetry": "B2g", "area_percent_of_strongest": "<1", "kinetic_energy_and_motion": "Sr 64%, O 36%"}, {"frequency_cm-1": 162, "symmetry": "B1g", "area_percent_of_strongest": "<1", "kinetic_energy_and_motion": "Sr 94%"}, {"frequency_cm-1": 168, "symmetry": "B2g", "area_percent_of_strongest": 7, "kinetic_energy_and_motion": "Sr 87%"}, {"frequency_cm-1": 170, "symmetry": "Ag", "area_percent_of_strongest": 3, "kinetic_energy_and_motion": "O 61%, Sr 39%"}, {"frequency_cm-1": 205, "symmetry": "Ag", "area_percent_of_strongest": 10, "kinetic_energy_and_motion": "O 96%; turns O₂ groups"}, {"frequency_cm-1": 222, "symmetry": "B2g", "area_percent_of_strongest": 50, "kinetic_energy_and_motion": "O 95%; turns O₂ groups"}, {"frequency_cm-1": 269, "symmetry": "Ag", "area_percent_of_strongest": "<1", "kinetic_energy_and_motion": "O 91%; shifts O₂ groups"}, {"frequency_cm-1": 283, "symmetry": "B3g", "area_percent_of_strongest": "<1", "kinetic_energy_and_motion": "O 85%; shifts O₂ groups"}, {"frequency_cm-1": 308, "symmetry": "B1g", "area_percent_of_strongest": "<1", "kinetic_energy_and_motion": "O 94%; shifts O₂ groups"}, {"frequency_cm-1": 311, "symmetry": "B1g", "area_percent_of_strongest": "<1", "kinetic_energy_and_motion": "O 100%; turns O₂ groups"}, {"frequency_cm-1": 326, "symmetry": "B2g", "area_percent_of_strongest": 1, "kinetic_energy_and_motion": "O 92%; shifts O₂ groups"}, {"frequency_cm-1": 336, "symmetry": "B3g", "area_percent_of_strongest": 4, "kinetic_energy_and_motion": "O 100%; turns O₂ groups"}, {"frequency_cm-1": 881, "symmetry": "B2g", "area_percent_of_strongest": 6, "kinetic_energy_and_motion": "O 100%; stretches O–O"}, {"frequency_cm-1": 883, "symmetry": "Ag", "area_percent_of_strongest": 100, "kinetic_energy_and_motion": "O 100%; stretches O–O"}], "optical_modes_by_where_symmetry_allows_them": {"Raman": "6Ag + 3B1g + 6B2g + 3B3g", "infrared": "5B1u + 2B2u + 5B3u", "neither Raman nor infrared": "3Au"}, "mean_electronic_permittivity": 2.97}, "structure": {"cell": {"a": 8.462, "b": 4.896, "c": 4.402}, "sites": [["Sr", "4c", 0.125, 0.25, 0.2427], ["O", "4c", 0.3705, 0.25, 0.574], ["O", "4c", 0.3798, 0.25, 0.9135]], "relaxed_in": "r²SCAN", "starting_structure": "a calculated one from the Materials Project"}, "ground_state": {"method": "r²SCAN", "program": "dft", "energy_above_hull_meV_per_atom": 23, "magnetic_order": "none"}, "notes_on_the_results": {"notes": ["Its lines under 50 cm⁻¹ aren't counted among the strongest, in the shares or in the efficiencies. They lie close to the laser's own line, and their areas go nearly as the inverse square of an unsure frequency. As calculated, and in percent of the strongest line above 50 cm⁻¹, the area is 388 at 24 cm⁻¹.", "In the vibration at 883 cm⁻¹, with the largest move of an atom taken as 0.1 Å, the first-order changes of length include +0.20 Å for O–O (1.50 Å long) and −0.06 to +0.03 Å for Sr–O (2.54 to 2.60 Å long, and changing most at 2.57).", "With a least direct gap of only 2.84 eV in r²SCAN, the Raman strengths are rough, and in our test a gap of 1.2 eV gave ZnO the wrong strongest line. They grow fast as a gap narrows, so any error in the gap shows in them, and a laser of 2.33 eV that is near the real gap, or above it, gives other strengths, by resonance.", "Its harmonic spectrum, by frozen waves, has a mode of 26i cm⁻¹ at q = (1/2, 0, 0), so the crystal may distort at 0 K, and all of this is for the undistorted structure.", "The remaining notes are on the crystal's structure and ground state.", "The crystal's relaxation moved far from the starting structure.", "The crystal lies 23 meV per atom above another structure of this formula, one from OQMD in space group C2/c.", "Another structure of this formula, a measured one (COD 1010114) in space group I4/mmm, lies 13 meV per atom below the crystal."]}, "run_times": {"this_property": ["r²SCAN DFPT Γ-point phonons, permittivity and Born charges with their ground state (12 atoms, 72 k-points, further k-points of its own for the field's response): 20 s on 16 vCPUs (AMD EPYC).", "r²SCAN DFPT Raman tensors and χ⁽²⁾ with their ground state (12 atoms, 75 k-points, 144-point k-mesh for the density and further k-points of its own for the field's response): 61 s on 16 vCPUs (AMD EPYC).", "Together these used 22 vCPU-minutes."]}}